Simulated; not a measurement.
{"formula": "TaCo2", "space_group": "Fd-3m", "property": "relaxed structure and ground state", "method": {"name": "BLYP", "program": "dft", "in_general": "The crystal is relaxed with density functional theory in a plane-wave PAW code, using BLYP, a GGA functional, with spin. DFT starts from a learned potential's guess (PET-MAD or PET-OMat) where that lies near the starting structure, and from the starting structure too where the guess goes far. A few collinear magnetic orders are tried wherever a moment survives, and the relaxation keeps the starting symmetry unless such an order lowers it. All this is at 0 K, for perfectly ordered crystals, without zero-point energy, spin–orbit coupling, a Hubbard U or long-range dispersion forces."}, "caution": "Some of these results are doubtful; see the notes after them.", "structure": {"origin_choice": 2, "cell": {"a": 6.806}, "sites": [["Ta", "8a", 0.125, 0.125, 0.125], ["Co", "16d", 0.5, 0.5, 0.5]], "relaxed_in": "BLYP", "starting_structure": "a measured one from the Crystallography Open Database", "before_relaxation": {"space_group": "Fd-3m", "origin_choice": 2, "cell": {"a": 6.71}, "sites": [["Ta", "8a", 0.125, 0.125, 0.125], ["Co", "16d", 0.5, 0.5, 0.5]]}}, "values": {"volume_Å3_per_atom": 13.14, "density_g_per_cm3": 12.59, "formation_energy_eV_per_atom": -0.186, "band_gap_eV": 0.0, "magnetic_order": "ferromagnetic", "net_spin_moment_μB_per_formula_unit": 0.63, "largest_atomic_spin_moment_μB": 0.34}, "measured": ["Measured at an unlisted temperature: a = 6.710 Å (Dopovidi Akademii Nauk Ukrains'koi RSR, Seriya A: Fiziko-Tekhnichni ta Matematichni Nauki, page 852, 1971; COD 1525074). The relaxed volume is 4.3% larger."], "notes_on_the_results": {"notes": ["Relaxed TaCo₂: space group Fd-3m, 6 atoms in the primitive cell, 13.14 Å³ per atom, 12.59 g/cm³", "Neighbours: Ta has 12 Co at 2.82 Å and 4 Ta at 2.95 Å. Co has 6 Co at 2.41 Å and 6 Ta at 2.82 Å [icosahedron].", "Formation energy: −0.186 eV per atom, from bcc Ta (space group Im-3m) and ferromagnetic hcp Co (space group P6_3/mmc).", "Magnetism: ferromagnetic, with a net moment of 0.63 μB per formula unit (μ₀M = 0.185 T). The moments within atomic spheres, whose radii are about 0.4 of each atom's shortest bond and so grow with it, are Ta −0.04, Co 0.34 μB. DFT often gives a metal weak moments that the real one lacks, so these may not be real.", "This is the lowest state found from seven collinear starts. On the structure relaxed from parallel spins, rougher runs with fewer k-points give the states these energies in meV per Co: parallel, 0; no moments, +4.9. With the full k-points, and relaxed only where that promised a gain, the best other state lies 5.6 meV per Co higher.", "Band gap (BLYP): none, so it is a metal. The density of states at the Fermi level, averaged over about 0.1 eV, is 1.42 per eV per atom. Its spin polarisation is 27%, in favour of the minority spin."]}, "run_times": {"this_calculation": ["BLYP single point, 7 runs: from 3 s (6 atoms, 10×10×10 k-mesh) to 43 s (12 atoms, 216 k-points, spin-polarised, light settings) on 4 vCPUs, summing to 93 s.", "BLYP relaxation (6 atoms, 8×8×8 k-mesh, spin-polarised, 6 steps): 19 s on 4 vCPUs (Intel Xeon).", "BLYP single point, 4 runs (spin-polarised, light settings): from 15 s (12 atoms, 216 k-points) to 2.2 min (12 atoms, 256 k-points) on 4 vCPUs, summing to 3.9 min.", "BLYP single point (6 atoms, 432 k-points, spin-polarised, light settings): 32 s on 16 vCPUs (AMD EPYC).", "BLYP single point with band energies (6 atoms, 10×10×10 k-mesh, bands at 108 k-points, spin-polarised): 20 s on 4 vCPUs (Intel Xeon).", "Together these used 33 vCPU-minutes."]}}